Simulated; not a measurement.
{"formula": "Co3Al3Si4", "space_group": "Im-3m", "property": "optical response and colour of a metal", "method": {"name": "r²SCAN", "program": "dft", "known_error": "In our tests on 21 metals, its reflectance near 633 nm missed the measured one by 4 percentage points in the median, but by 19 to 28 in copper, TiN and AuAl₂, and in an earlier test by 38 in VN."}, "notes": ["The spectrum is that of independent particles, without local fields or spin–orbit coupling. The free electrons' damping isn't calculated, but taken as 0.1 eV. The transitions between bands are smeared by 0.1 eV, and their lifetimes, which would smooth peaks and dips, are left out.", "A reflectance is a flat surface's at normal incidence, and the colour is that of its mirror reflection in daylight. They and ε are means over polarisations. The film is free-standing and has that mean ε, and the sunlight is AM1.5G. The sphere is far smaller than the wavelength, and a value for a range is a mean over photon energy. The dip is the lowest clear local minimum from 390 to 750 nm, and its place is only rough.", "The lowest plasmon is taken as the first energy at which ε₁ rises through zero with an ε₂ under 2, or under 5 if that zero is sharp. The strongest peak of energy loss can lie far higher. Over 8 eV ε₁ often grazes zero, so the plasmon can be many eV wide, and another zero could have counted. Its energy hasn't been tested against measurement.", "The remaining notes are on the crystal's structure and ground state.", "r²SCAN puts the magnetic metals Cr, Fe and Co too low in energy beside many of their compounds, so one that has been made can seem unstable, most of all where that element is among its competing phases."], "structure": {"cell": {"a": 8.037}, "sites": [["Co", "12e", 0.3349, 0, 0], ["Al", "12d", 0.25, 0, 0.5], ["Si", "16f", 0.1608, 0.1608, 0.1608]], "relaxed_in": "r²SCAN", "starting_structure": "a calculated one from the Materials Project"}, "values": {"unscreened_plasma_energy_of_free_electrons_eV": 3.42, "lowest_plasmon_eV": 20.37, "interband_onset_eV": null, "reflectance_percent": {"450 nm": 41, "550 nm": 45, "633 nm": 49, "650 nm": 49}, "permittivity_at_633_nm": {"ε1": 4.0, "ε2": 18}, "dip_in_reflectance": {"wavelength_nm": 480, "reflectance_percent": 38}, "interband_ε2": {"0.5 eV": 52, "0.75 eV": 59, "1 eV": 28, "1.25 eV": 20, "1.5 eV": 22, "2 eV": 17, "3 eV": 15, "5 eV": 16}, "colour_CIELAB": {"L*": 72, "a*": 4, "b*": 4, "C*": 6}, "sunlight_absorbed_by_an_opaque_piece_percent": 48, "daylight_through_a_10_nm_film_percent": 31, "absorption_of_a_small_sphere_in_water_um2_per_um3": {"400 to 700 nm": 12, "700 to 1350 nm": 6.2}, "mean_interband_ε2_from_800_to_2500_nm": 35}, "ground_state": {"method": "r²SCAN", "program": "dft", "energy_above_hull_meV_per_atom": 41, "magnetic_order": "none"}, "notes_on_the_results": {"notes": ["The mean ε₁ first rises through zero at 0.53 eV, but with an ε₂ of 60 that is too damped to count as a plasmon. The lowest zero that is sharp, or has little loss, is the plasmon at 20.37 eV.", "Up to 8 eV, the mean ε₂ of the transitions between bands has local peaks of 19 at 3.6 eV and 20 at 4.6 eV. It is already over 1 at 0.3 eV, the lowest energy that is looked at, so no onset is given. A clear window, in which it stays under 1 just above the plasmon, is looked for only where the plasmon lies under 5 eV.", "Between 0.5 and 5 eV, a small sphere of it in water absorbs with its most prominent peak at 2.36 eV, where its cross-section for each volume is 15 μm² per μm³ and ε is 4.0 + 12i. By 5 eV that cross-section has risen further, to 33. The sphere's plasmon needs ε₁ near −3.5 and a small ε₂."]}, "run_times": {"this_property": ["r²SCAN single point with independent-particle optics (20 atoms, 7×7×7 k-mesh, 112 empty bands): 13 min on 4 vCPUs (AMD EPYC)."]}}